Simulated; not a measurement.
{"formula": "Sr2InVO6", "space_group": "Fm-3m", "property": "refractive index and optical absorption", "method": {"name": "r²SCAN by independent particles, moved to HSE06's gap, without excitons, local fields, phonons or spin–orbit coupling", "program": "dft", "known_error": "In our tests on 54 crystals with direct gaps over 1.2 eV, it missed the refractive index measured below the gap by 3% on average, while Abbe numbers were about a quarter too high, and absorption near the edge was often only half the measured."}, "notes": ["The onsets share the error of HSE06's gap. In our tests on 25 oxides of early transition metals to which it gave 2 to 4 eV, HSE06 missed the measured gap, mostly an edge of absorption, by 0.4 eV on average, and was usually too wide.", "The remaining notes are on the crystal's structure and ground state.", "The gap in r²SCAN is typically 20 to 30% too narrow, by our tests."], "values": {"refractive_index_at_long_wavelengths": 2.23, "electronic_permittivity": 4.99, "refractive_index_at_589_nm": 2.36, "abbe_number": 12, "onset_of_direct_absorption_at_1_per_μm_eV": 3.26, "onset_above_band_gap_eV": 0.16, "onset_of_direct_absorption_at_10_per_μm_eV": 3.58, "direct_absorption_at_589_nm_per_μm": 0, "efficiency_of_an_ideal_solar_cell_0.5_μm_thick_by_direct_absorption_percent": 2.4}, "structure": {"cell": {"a": 7.96}, "sites": [["Sr", "8c", 0.25, 0.25, 0.25], ["In", "4a", 0, 0, 0], ["V", "4b", 0.5, 0.5, 0.5], ["O", "24e", 0.2654, 0, 0]], "relaxed_in": "r²SCAN", "starting_structure": "a calculated one from the Materials Project"}, "ground_state": {"method": "r²SCAN", "program": "dft", "energy_above_hull_meV_per_atom": 129, "magnetic_order": "none"}, "notes_on_the_results": {"notes": ["Every transition is moved up by 1.13 eV, which makes the least direct gap 3.18 eV, as in HSE06. The band gap in HSE06 is 3.10 eV, and without phonons nothing is absorbed between the two.", "The transition across r²SCAN's least direct gap, at X, is forbidden or nearly so: its Kane energy 2|p|²/m is under 0.01 eV. The first transition at that point whose mean Kane energy is 1 eV or more lies 0.94 eV higher.", "Up to 10 eV, the mean ε₂, smoothed by 0.1 eV, has peaks of 6.5 at 3.9 eV, 5.6 at 4.5 eV, 4.2 at 6.6 eV and 4.9 at 9.6 eV.", "Sunlight (AM1.5G) offers 1.4 mA/cm² above the band gap of 3.10 eV, of which a film 500 nm thick on a mirror, with no reflection at its front, absorbs 0.9 by direct transitions. With only the radiative loss of a perfect absorber with that gap, a film's efficiency would be 2.4%."]}, "run_times": {"this_property": ["HSE06 single point (10 atoms, 4×4×4 k-mesh): 7 s on 16 vCPUs (AMD EPYC).", "r²SCAN single point with independent-particle optics (10 atoms, 5×5×5 k-mesh, 85 bands, k·p interpolation between the k-points): 26 s on 4 vCPUs (AMD EPYC).", "r²SCAN single point with independent-particle optics (10 atoms, 5×5×5 k-mesh, 1 k-point for the optics, 30 empty bands): 8 s on 4 vCPUs (AMD EPYC).", "Together these used 4.1 vCPU-minutes."]}}